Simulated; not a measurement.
{"formula": "Fe2NiPt3", "space_group": "P4/mmm", "property": "magnetic moments under pressure", "method": {"name": "r²SCAN, from cells of slightly less and more volume with the shape and atoms relaxed, at 0 K", "program": "dft", "known_error": "In our tests of r²SCAN on three strongly magnetic metals, the net moment's fall with pressure was within 12% of the measured one in two of them, but three times too small in YFe₂, and in 29 crystals whose d ln m/d ln V was 1 or more, another meta-GGA found no magnetic order in half, and typically differed by a factor of two in the rest."}, "notes": ["The values leave out spin–orbit coupling.", "The remaining notes are on the crystal's structure and ground state.", "r²SCAN puts the magnetic metals Cr, Fe and Co too low in energy beside many of their compounds, so one that has been made can seem unstable, most of all where that element is among its competing phases.", "r²SCAN can give a metal moments that are too large, or that the real one lacks, and can choose the wrong order."], "caution": "Some of these results are doubtful; see the notes after them.", "values": {"log_moment_slope_with_log_volume": 0.47, "hydrostatic_bulk_modulus_GPa": 222}, "structure": {"cell": {"a": 2.718, "c": 11.081}, "sites": [["Fe", "2g", 0, 0, 0.331], ["Ni", "1a", 0, 0, 0], ["Pt", "1d", 0.5, 0.5, 0.5], ["Pt", "2h", 0.5, 0.5, 0.1631]], "relaxed_in": "r²SCAN", "starting_structure": "a calculated one from the Alexandria database"}, "ground_state": {"method": "r²SCAN", "program": "dft", "energy_above_hull_meV_per_atom": 51, "magnetic_order": "ferromagnetic"}, "notes_on_the_results": {"notes": ["With 2% less and more volume (steps of 0.02 in ln V), and the shape and atoms relaxed, in the same magnetic order, the pressure changes by +4.63 and −4.24 GPa, which is a bulk modulus of 222 GPa. Each 1% of volume changes a by 0.32% and c by 0.37%.", "The integral of the spin density's size, which is 1.54 μB per atom, changes by −1.07% when squeezed and by +0.83% when stretched, so d ln m/d ln V is 0.47. The net moment changes by −0.083 and +0.059 μB per formula unit.", "Its elastic constants didn't settle whether the structure is mechanically stable, and these results are for it with its symmetry kept.", "The remaining notes are on the crystal's structure and ground state.", "Another structure of this formula, one from Alexandria in space group Cmmm, lies 43 meV per atom below the crystal."]}, "run_times": {"this_property": ["r²SCAN relaxation in a fixed cell, 7 runs (6 atoms, 1,014 k-points, spin-polarised): from 10 s (2 steps) to 35 s (3 steps) on 16 vCPUs, summing to 1.9 min."]}}